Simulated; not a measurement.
{"material": "Y4Co3Ga16", "space_group": "P4/mmm (123)", "method": "Plane-wave PAW DFT in our DFT code, on a perfect, fully ordered crystal, which may really be disordered, or stable only at another pressure or temperature. The main method, r²SCAN, relaxed it at 0 K within its space group, and searched its primitive cell for a lower electronic or magnetic state. Its Fermi surface is in r²SCAN, PBEsol, LAK (the meta-GGA of Lebeda, Aschebrock and Kümmel), HSE06 and r²SCAN with spin–orbit coupling, all from that structure and any moments, with no further search. Spin–orbit coupling is left out unless it's named. The interpolated bands were cut into sheets at a row of energies, for a thermal mean at 295 K, and Chambers's formula was summed over the electrons' semiclassical orbits on them, without magnetic breakdown. Except in any section on phonons, the scattering isn't calculated. Every state is assumed to have either the same mean free path λ or the same relaxation time, whose size then cancels from the weak-field Hall coefficient.", "definitions": "The Hall tensor R is that of E = (R B) × J, and is negative for electrons. Its mean is a third of its trace. The Hall density is 1/|eR|, from that mean, and counts the carriers only for a single round pocket. ρλ is the resistivity times an equal path, and its mean is that of the mean conductivity. The Hall mobility is the size of the mean R over the mean resistivity, so in an anisotropic metal it mixes directions. It's left out where the anisotropy is extreme, or puts it above the mobility for every choice of axes. The ballistic conductance is per area of the named plane. x lies along a, y in the plane of a and b, and z at right angles to both.", "tests": "Our tests, as shares of a Hall tensor's largest component (or of 0.5e-10 m³/C, if that is more), for assumed scattering: in the main method, finer meshes and sheets moved about 4,000 metals' tensors at 0 K by a median 0.3%, about one in 100 by over 10%, and the worst by 56%. Our own sum over the triangles stands in for the orbits where the usual sheets failed, where ρλ differs over tenfold between directions, or where the tensors at 0 and 295 K lie very far apart. In PBEsol, VASP with BoltzTraP2 repeated 131 cells of up to 8 atoms within a median 2.5% for equal paths and 5% for equal times, though a tenth were over about 20% off, and the worst 73%. The finer settings moved the mean transverse magnetoresistance at 100 T nm by a median 0.3% of itself and up to 20%, where it's over 0.001%. HSE06's k-mesh is twice as coarse as the others', and neither it nor the phonons' meshes were tested.", "lab_check": "Our Hall coefficients missed their lab check, which was fixed beforehand for equal paths. In 15 nonmagnetic compounds at room temperature, two of them silicides and none an aluminide, the main method's differed from the measured ones by a median 59%, with one sign wrong, and 5 of 14 elements' signs were wrong too. For equal times the compounds' differed by 57%, with no sign wrong. With the phonons' own scattering they differed by 39%, with no sign wrong, in the 14 that gave a value. Most of the measurements are of films or were read off figures, and three doubtful ones were left out. Other studies of three of our worst misses, which we looked for only afterwards, differ from those used by up to tenfold and lie nearer to ours, so these figures may overstate our errors up to twofold.", "doubts": ["Some of these results are doubtful; see the notes after them."], "with_the_phonons'_scattering": "Its phonons weren't calculated, so its stability is unchecked too.", "Hall_coefficient_at_295_K_for_assumed_scattering_1e-10_m3_C": {"r²SCAN": {"equal_mean_free_paths": {"field along a": -17.1, "field along c": 0.674, "mean": -11.2}, "equal_relaxation_times": {"field along a": -14.1, "field along c": 2.41, "mean": -8.59}}, "PBEsol": {"equal_mean_free_paths": {"field along a": -14.4, "field along c": 0.684, "mean": -9.35}, "equal_relaxation_times": {"field along a": -10.7, "field along c": 2.52, "mean": -6.26}}, "LAK": {"equal_mean_free_paths": {"field along a": -19.1, "field along c": 0.181, "mean": -12.7}, "equal_relaxation_times": {"field along a": -16.1, "field along c": 2.37, "mean": -9.92}}, "HSE06": {"equal_mean_free_paths": {"field along a": -16.8, "field along c": 0.355, "mean": -11.1}, "equal_relaxation_times": {"field along a": -14.3, "field along c": 1.19, "mean": -9.13}}, "r²SCAN with spin–orbit coupling": {"equal_mean_free_paths": {"field along a": -17.4, "field along c": 0.707, "mean": -11.3}, "equal_relaxation_times": {"field along a": -14.2, "field along c": 2.68, "mean": -8.58}}}, "its_mean_for_equal_paths": {"sign": "All 5 methods with a value have it negative, though they share that assumption.", "range_across_methods_1e-10_m3_C": 3.35, "as_percent_of_their_mean_size": 30.0}, "from_that_mean": {"r²SCAN": {"sign": "as of electrons", "Hall_density_1e22_per_cm3": 0.559, "Hall_density_per_atom": 0.0958, "Hall_mobility_for_each_nm_of_path_cm2_V_s": 2.81}, "PBEsol": {"sign": "as of electrons", "Hall_density_1e22_per_cm3": 0.667, "Hall_density_per_atom": 0.114, "Hall_mobility_for_each_nm_of_path_cm2_V_s": 2.46}, "LAK": {"sign": "as of electrons", "Hall_density_1e22_per_cm3": 0.492, "Hall_density_per_atom": 0.0842, "Hall_mobility_for_each_nm_of_path_cm2_V_s": 3.17}, "HSE06": {"sign": "as of electrons", "Hall_density_1e22_per_cm3": 0.562, "Hall_density_per_atom": 0.0961, "Hall_mobility_for_each_nm_of_path_cm2_V_s": 2.85}, "r²SCAN with spin–orbit coupling": {"sign": "as of electrons", "Hall_density_1e22_per_cm3": 0.55, "Hall_density_per_atom": 0.0941, "Hall_mobility_for_each_nm_of_path_cm2_V_s": 2.83}}, "by_band_in_r²SCAN_for_equal_paths": {"about": "The bands near the Fermi level, upwards in energy, but for those with next to no part. Two that a screw axis sticks together on a face of the zone count as one.", "bands": [{"percent_of_the_conductivity": 5.0, "part_of_the_mean_Hall_coefficient_1e-10_m3_C": 3.67}, {"percent_of_the_conductivity": 25.2, "part_of_the_mean_Hall_coefficient_1e-10_m3_C": 2.82}, {"percent_of_the_conductivity": 39.3, "part_of_the_mean_Hall_coefficient_1e-10_m3_C": 2.51}, {"percent_of_the_conductivity": 30.6, "part_of_the_mean_Hall_coefficient_1e-10_m3_C": -20.2}]}, "magnetoresistance": {"about": "The rise of the resistivity in a field, in % and to no finer than 0.001, for equal paths. It depends only on the field times the path. A mean is over fields and currents along x, y and z. These values have no lab check.", "transverse_mean": {"r²SCAN": {"100 T nm": 2.3, "1000 T nm": 76.0}, "PBEsol": {"100 T nm": 2.4, "1000 T nm": 76.0}, "LAK": {"100 T nm": 2.2, "1000 T nm": 73.0}, "HSE06": {"100 T nm": 2.3, "1000 T nm": 74.0}, "r²SCAN with spin–orbit coupling": {"100 T nm": 2.2, "1000 T nm": 75.0}}, "longitudinal_mean": {"r²SCAN": {"100 T nm": 1.6, "1000 T nm": 29.0}, "PBEsol": {"100 T nm": 1.5, "1000 T nm": 24.0}, "LAK": {"100 T nm": 1.6, "1000 T nm": 34.0}, "HSE06": {"100 T nm": 1.8, "1000 T nm": 34.0}, "r²SCAN with spin–orbit coupling": {"100 T nm": 1.5, "1000 T nm": 28.0}}, "in_r²SCAN_at_100_T_nm": {"field along x": {"current along x": 0.59, "current along y": 1.1, "current along z": 3.4}, "field along y": {"current along x": 1.1, "current along y": 0.59, "current along z": 3.4}, "field along z": {"current along x": 2.4, "current along y": 2.4, "current along z": 3.7}}}, "Fermi_surface": {"r²SCAN": {"rho_lambda_1e-16_ohm_m2": {"along a": 30.4, "along c": 103.0, "mean": 39.8}, "mean_speed_1e5_m_s": 5.99, "ballistic_conductance_1e15_S_m2": {"(001)": 0.0939, "(100)": 0.224, "(110)": 0.216, "(101)": 0.205, "(111)": 0.206}}, "PBEsol": {"rho_lambda_1e-16_ohm_m2": {"along a": 29.6, "along c": 88.7, "mean": 38.1}, "mean_speed_1e5_m_s": 5.54, "ballistic_conductance_1e15_S_m2": {"(001)": 0.107, "(100)": 0.232, "(110)": 0.224, "(101)": 0.214, "(111)": 0.213}}, "LAK": {"rho_lambda_1e-16_ohm_m2": {"along a": 30.3, "along c": 112.0, "mean": 40.0}, "mean_speed_1e5_m_s": 6.08, "ballistic_conductance_1e15_S_m2": {"(001)": 0.0881, "(100)": 0.223, "(110)": 0.216, "(101)": 0.204, "(111)": 0.205}}, "HSE06": {"rho_lambda_1e-16_ohm_m2": {"along a": 29.7, "along c": 105.0, "mean": 39.0}, "mean_speed_1e5_m_s": 7.04, "ballistic_conductance_1e15_S_m2": {"(001)": 0.0926, "(100)": 0.228, "(110)": 0.223, "(101)": 0.209, "(111)": 0.211}}, "r²SCAN with spin–orbit coupling": {"rho_lambda_1e-16_ohm_m2": {"along a": 30.6, "along c": 105.0, "mean": 40.1}, "mean_speed_1e5_m_s": 5.95, "ballistic_conductance_1e15_S_m2": {"(001)": 0.0925, "(100)": 0.223, "(110)": 0.215, "(101)": 0.204, "(111)": 0.204}}}, "at_0_K": {"Hall_coefficient_1e-10_m3_C": {"r²SCAN": {"equal_mean_free_paths": {"field along a": -18.4, "field along c": 0.343, "mean": -12.2}, "equal_relaxation_times": {"field along a": -14.7, "field along c": 2.28, "mean": -9.06}}, "LAK": {"equal_mean_free_paths": {"field along a": -19.6, "field along c": 0.0, "mean": -13.1}, "equal_relaxation_times": {"field along a": -16.5, "field along c": 2.25, "mean": -10.3}}, "r²SCAN with spin–orbit coupling": {"equal_mean_free_paths": {"field along a": -18.7, "field along c": 0.293, "mean": -12.4}, "equal_relaxation_times": {"field along a": -14.9, "field along c": 2.49, "mean": -9.1}}}, "largest_change_of_a_component_with_finer_meshes_and_sheets_in_r²SCAN": {"equal_mean_free_paths": {"1e-10_m3_C": 0.057, "percent_of_the_largest_component": 0.3}, "equal_relaxation_times": {"1e-10_m3_C": 0.029, "percent_of_the_largest_component": 0.2}}}, "copper_calculated_likewise": {"Hall_coefficient_at_295_K_1e-10_m3_C": {"with_the_phonons'_scattering": {"r²SCAN": -0.399, "PBEsol": -0.389, "RPBE": -0.477}, "equal_mean_free_paths": {"r²SCAN": -0.357, "PBEsol": -0.358, "LAK": -0.35, "HSE06": -0.375}, "equal_relaxation_times": {"r²SCAN": -0.452, "PBEsol": -0.453, "LAK": -0.444, "HSE06": -0.472}}, "transverse_magnetoresistance_at_100_T_nm_percent": {"r²SCAN": 0.027, "PBEsol": 0.027, "LAK": 0.027, "HSE06": 0.028}}, "structure_in_r²SCAN": {"conventional_cell": {"lengths_A": [5.9782, 5.9782, 11.0139], "angles_deg": [90.0, 90.0, 90.0]}, "primitive_vectors_A": [[5.9782, 0.0, 0.0], [0.0, 5.9782, 0.0], [0.0, 0.0, 11.0139]], "fractional_sites": [["Y", 0.0, 0.5, 0.1953], ["Y", 0.5, 0.0, 0.1953], ["Y", 0.0, 0.5, 0.8047], ["Y", 0.5, 0.0, 0.8047], ["Co", 0.0, 0.0, 0.0], ["Co", 0.0, 0.5, 0.5], ["Co", 0.5, 0.0, 0.5], ["Ga", 0.0, 0.0, 0.2195], ["Ga", 0.0, 0.0, 0.7805], ["Ga", 0.5, 0.5, 0.1934], ["Ga", 0.5, 0.5, 0.8066], ["Ga", 0.281, 0.281, 0.0], ["Ga", 0.719, 0.719, 0.0], ["Ga", 0.719, 0.281, 0.0], ["Ga", 0.281, 0.719, 0.0], ["Ga", 0.2492, 0.2492, 0.3854], ["Ga", 0.7508, 0.7508, 0.3854], ["Ga", 0.7508, 0.2492, 0.3854], ["Ga", 0.2492, 0.7508, 0.3854], ["Ga", 0.7508, 0.2492, 0.6146], ["Ga", 0.2492, 0.7508, 0.6146], ["Ga", 0.2492, 0.2492, 0.6146], ["Ga", 0.7508, 0.7508, 0.6146]]}, "notes_on_the_results": {"doubts": ["In r²SCAN its ρλ differs 3.4-fold between directions, so a polycrystal's Hall coefficient can lie far from this mean."]}, "run_times": ["r²SCAN relaxation of the crystal, with a search for lower electronic states, in our DFT code (23 atoms): 472 s on 32 vCPUs (Intel Xeon).", "r²SCAN Fermi sheets at 295 K, with their orbits in a magnetic field, in our DFT code (23 atoms): 335 s on 16 vCPUs (Intel Xeon).", "r²SCAN Fermi sheets at 0 K, with their orbits in a magnetic field, in our DFT code, 2 runs (23 atoms): 46 to 97 s each on 16 vCPUs (AMD EPYC, Intel Xeon).", "PBEsol Fermi sheets at 295 K, with their orbits in a magnetic field, in our DFT code (23 atoms): 139 s on 16 vCPUs (Intel Xeon).", "LAK Fermi sheets at 295 K, with their orbits in a magnetic field, in our DFT code (23 atoms): 148 s on 16 vCPUs (AMD EPYC).", "LAK Fermi sheets at 0 K, with their orbits in a magnetic field, in our DFT code (23 atoms): 59 s on 16 vCPUs (Intel Xeon).", "HSE06 Fermi sheets at 295 K, with their orbits in a magnetic field, in our DFT code (23 atoms): 798 s on 16 vCPUs (Intel Xeon).", "r²SCAN with spin–orbit coupling Fermi sheets at 295 K, with their orbits in a magnetic field, in our DFT code (23 atoms): 232 s on 16 vCPUs (Intel Xeon).", "r²SCAN with spin–orbit coupling Fermi sheets at 0 K, with their orbits in a magnetic field, in our DFT code (23 atoms): 166 s on 16 vCPUs (Intel Xeon)."]}